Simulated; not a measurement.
{"formula": "CaNi7O12", "space_group": "Im-3", "property": "magnetic ordering temperature, exchange couplings and magnons", "method": {"name": "r²SCAN linear response, with a classical Monte Carlo", "program": "The DFT code and UppASD 6.0.2"}, "notes": ["The spins are turned slightly, with all the electrons free to relax, and the energy is mapped on E = −Σ J e·e over pairs of unit vectors, so a positive J favours parallel spins.", "The response leaves out the U with which the crystal was relaxed.", "The Curie–Weiss temperature is much rougher than an ordering temperature, and can have the wrong sign where couplings compete.", "A coupling's neighbours are the number of such pairs that an atom of its first site has, on average.", "An element's sites are numbered as they come in the structure.", "The remaining notes are on the crystal's structure and ground state.", "r²SCAN+U can choose the wrong magnetic order, or give one to a crystal that really has none."], "caution": "Some of these results are doubtful; see the notes after them.", "structure": {"cell": {"a": 7.161}, "sites": [["Ca", "2a", 0, 0, 0], ["Ni", "6b", 0, 0.5, 0.5], ["Ni", "8c", 0.25, 0.25, 0.25], ["O", "24g", 0, 0.1789, 0.3116]], "relaxed_in": "r²SCAN+U (U = 2.4 eV on Ni)", "starting_structure": "a calculated one from the Open Quantum Materials Database"}, "values": {"curie_temperature_K": 457, "mean_field_temperature_K": 640, "curie_weiss_temperature_K": 293, "model_keeps_the_order": true, "magnon_bandwidth_meV": 1020, "spin_wave_stiffness_meV_Å2": 566, "exchange_stiffness_pJ_per_m": 7.4, "mean_spins_with_what_they_induce_μB": {"Ni1": 1.06, "Ni2": 0.7}, "chief_couplings": [{"pair": "Ni1–Ni2", "distance_Å": 3.1, "neighbours": 8, "J_meV": 0.35}, {"pair": "Ni1–Ni2", "distance_Å": 5.94, "neighbours": 16, "J_meV": 0.5}, {"pair": "Ni1–Ni2", "distance_Å": 5.94, "neighbours": 8, "J_meV": -0.1}, {"pair": "Ni1–Ni1", "distance_Å": 3.58, "neighbours": 4, "J_meV": 3.0}, {"pair": "Ni2–Ni2", "distance_Å": 3.58, "neighbours": 6, "J_meV": 28.9}, {"pair": "Ni2–Ni2", "distance_Å": 5.06, "neighbours": 12, "J_meV": -1.7}, {"pair": "Ni2–Ni2", "distance_Å": 7.16, "neighbours": 6, "J_meV": 1.8}]}, "ground_state": {"method": "r²SCAN+U", "program": "dft", "energy_above_hull_meV_per_atom": 72, "magnetic_order": "ferromagnetic"}, "notes_on_the_results": {"notes": ["An oxide or a halide without a gap is often a false metal, whose couplings can be far from the real crystal's.", "In this calculation it is a metal.", "All of one atom's couplings add up to: Ni1 +20.7, Ni2 +172 meV. The model fades them out between 12 and 24 Å, and each sum is of the faded ones, though the chief couplings are given whole.", "In the model this order is stable against every small turn, so no spiral, canting or other order lies lower.", "Moments this small change their size as they turn, which the model leaves out, so the temperatures may be wrong by a factor of two or more.", "The magnons are from linear spin-wave theory without anisotropy. The higher magnons would be broadened by the electrons' spin flips. The model holds these small moments at a fixed size, so its magnons may be far off.", "The response is on a k-mesh of 512 points, with a smearing of 0.1 eV.", "A metal's distant couplings converge slowly. In our test on 142 metals of up to 16 atoms, by the force theorem, a k-mesh 1.5 times as fine, with the couplings faded out by 36 Å, changed the mean-field temperature by a median 1%. It changed those stiffnesses and magnon speeds that we would give as values by a median 3%, and one in ten by over 14%, and it reversed the order's stability against small turns in 9 of the metals.", "The remaining notes are on the crystal's structure and ground state.", "The Ni ions lie on a symmetry axis and, by a rough count from the net moment, may have their d level partly filled, and no run started from a Jahn–Teller distortion that alternates from ion to ion. So r²SCAN+U could have missed a gap that needs such a distortion, or an order of the orbitals or charges.", "The crystal comes out as a metal with its U, which suits insulators: a U favours moments, and an order of charges or orbitals that would open a gap can be missed."]}, "run_times": {"this_property": ["r²SCAN single point (20 atoms, 5×5×5 k-mesh, spin-polarised, light settings): 13 s on 4 vCPUs (AMD EPYC).", "r²SCAN single point with exchange couplings (20 atoms, 8×8×8 k-mesh, spin-polarised): 13 min on 8 vCPUs (Intel Xeon).", "UppASD, classical Heisenberg Monte Carlo temperature scan with the model's ground state and spin waves (7 spins and 7,857 couplings per cell, supercells of some thousands of spins): 5.6 min on 4 vCPUs (AMD EPYC).", "Together these used 2.1 vCPU-hours."]}}